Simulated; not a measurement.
{"formula": "Sc3CrC3", "space_group": "Cmcm", "property": "relaxed structure and formation energy", "method": {"name": "r²SCAN", "program": "dft", "known_error": "On alloys and other crystals with few anions or none in our tests, it missed measured formation enthalpies by 0.05 eV per atom and volumes by 1.5% on average. Its competing phases and elements may have used one too. Put on one zero, their energies agreed within 0.13 meV per atom in nine of ten, but about one magnetic run in fifty ended in another state."}, "notes": ["A learned potential took the relaxation's first steps, and DFT finished it. No distortion of lower symmetry was looked for, except any that an order of spins or orbitals brings, so the crystal may be unstable against one.", "The hull is built from a list of measured and predicted phases of these elements, in the same method. Most of those were relaxed by a learned potential and then loosely by DFT, which in a few left the potential's cell as it was.", "In our tests the cohesive energies of 22 transition metals missed by 0.4 eV per atom on average, and a compound carries its elements' errors in proportion.", "The states at the Fermi level are averaged over about 0.1 eV.", "A label such as Sc1 counts that element's sites, in the structure's order.", "The formation energy is relative to hcp Sc (ferromagnetic in r²SCAN, unlike the real metal; the moments lower that metal by about 40 meV per Sc atom), antiferromagnetic bcc Cr and graphite.", "Our list of phases has no other structure of this formula, so none was compared.", "r²SCAN puts the magnetic metals Cr, Fe and Co too low in energy beside many of their compounds, so one that has been made can seem unstable, most of all where that element is among its competing phases. In our tests, the formation energies of CoSb, Co₂P, Zr₂Co, HfCo₂, FeGe, FeSi and Cr₃Si lay about 0.1 to 0.2 eV per atom above measured ones, but those of Pt's alloys with Cr or Fe (CrPt₃, FePt, FePt₃ and Fe₃Pt) lay about as far below."], "caution": "Some of these results are doubtful; see the notes after them.", "values": {"formation_energy_eV_per_atom": -0.525, "energy_above_hull_meV_per_atom": 20, "cohesive_energy_eV_per_atom": 6.01, "band_gap_eV": 0.0, "states_at_fermi_level_per_eV_per_atom": 0.34, "unenhanced_sommerfeld_coefficient_mJ_per_K2_per_mol_of_atoms": 0.8, "density_g_per_cm3": 3.95, "volume_Å3_per_atom": 13.37, "magnetic_order": "ferromagnetic", "kind_of_order_is_decided_in_this_method": false, "net_moment_μB_per_formula_unit": 0.56, "dimensions_of_bonding": 3, "is_polar": false, "nearest_neighbours_Å": {"Cr–C": 1.8, "Sc–C": 2.26}, "neighbours": {"Sc1": "5 C (1 at 2.26, 2 at 2.36 and 2 at 2.40 Å), 2 Cr at 3.04 Å and 10 Sc at 3.18 to 3.29 Å", "Sc2": "5 C at 2.30 to 2.60 Å, 3 Cr (1 at 2.95 and 2 at 3.04 Å) and 9 Sc at 3.19 to 3.57 Å [1 more Cr at 3.50 Å]", "Cr": "3 C (1 at 1.80 and 2 at 1.82 Å) and 8 Sc (2 at 2.95 and 6 at 3.04 Å) [CrC₃ trigonal plane]", "C1": "1 Cr at 1.80 Å and 5 Sc (1 at 2.26, 2 at 2.30 and 2 at 2.36 Å)", "C2": "1 Cr at 1.82 Å and 5 Sc at 2.34 to 2.60 Å"}, "lowest_mixture_of_other_formulas": [{"formula": "Sc3CrC4", "space_group": "Immm", "share_of_atoms": 0.49, "formation_energy_eV_per_atom": -0.552, "structure_is_from": "Alexandria"}, {"formula": "Sc4C3", "space_group": "I-43d", "share_of_atoms": 0.429, "formation_energy_eV_per_atom": -0.641, "structure_is_from": "the Materials Project"}, {"formula": "Cr", "share_of_atoms": 0.082}], "energy_above_that_mixture_meV_per_atom": 20}, "structure": {"cell": {"a": 8.172, "b": 9.719, "c": 4.714}, "sites": [["Sc", "4c", 0, 0.1101, 0.25], ["Sc", "8g", 0.2187, 0.3816, 0.25], ["Cr", "4c", 0, 0.6918, 0.25], ["C", "4c", 0, 0.8775, 0.25], ["C", "8g", 0.207, 0.622, 0.25]], "relaxed_in": "r²SCAN", "before_relaxation": {"source": "a calculated one from the Alexandria database", "space_group": "Cmcm", "cell": {"a": 8.226, "b": 9.721, "c": 4.712}, "sites": [["Sc", "4c", 0, 0.1095, 0.25], ["Sc", "8g", 0.2203, 0.3812, 0.25], ["Cr", "4c", 0, 0.6898, 0.25], ["C", "4c", 0, 0.8772, 0.25], ["C", "8g", 0.2091, 0.6224, 0.25]]}}, "notes_on_the_results": {"notes": ["Through its 5 C, Sc1 shares edges with 8 Sc, and corners with 4 Sc (Sc–C–Sc 79 to 174°) and 5 Cr. Through its 5 C, Sc2 shares edges with 7 Sc and 1 Cr, and corners with 6 Sc (Sc–C–Sc 79 to 178°) and 3 Cr. Through its 3 C, Cr shares edges with 2 Sc, and corners with 11 Sc.", "The relaxed crystal is itself among the listed phases, one from Alexandria.", "The magnetic order is undecided, since the lowest states are too close to rank with confidence. DFT often gives a metal weak moments that the real one lacks, so this one's may not be real."]}, "run_times": {"relaxation_and_ground_state": ["The learned potential PET-OMat, first guess at the structure, which DFT may not use (14 atoms): 10 s on 4 vCPUs (AMD EPYC).", "r²SCAN single point, 2 runs (14 atoms): 13 s (224 k-points, light settings) and 19 s (54 k-points, spin-polarised) on 4 vCPUs (AMD EPYC).", "r²SCAN single point, 9 runs (spin-polarised): from 9 s (14 atoms, 224 k-points, light settings) to 56 s (28 atoms, 96 k-points, light settings) on 16 vCPUs (AMD EPYC), summing to 4.4 min.", "r²SCAN relaxation, 4 runs (14 atoms): from 11 s (200 k-points, 4 steps) to 32 s (192 k-points, spin-polarised, 8 steps) on 16 vCPUs (AMD EPYC), summing to 90 s.", "r²SCAN single point with band energies (14 atoms, 512 k-points, bands at 222 k-points, spin-polarised): 30 s on 16 vCPUs (AMD EPYC).", "Together these used 1.8 vCPU-hours."]}}